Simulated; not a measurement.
{"formula": "Tl2PbO4", "space_group": "Fd-3m", "property": "relaxed structure and formation energy", "method": {"name": "r²SCAN", "program": "dft", "known_error": "On oxides and halides in our tests, it missed measured formation enthalpies by 0.07 eV per atom and volumes by 1% on average. Its competing phases and elements may have used any of our builds. Put on one zero, their energies agreed within 0.13 meV per atom in nine of ten, but about one magnetic run in fifty ended in another state."}, "notes": ["A learned potential took the relaxation's first steps, and DFT finished it. No distortion of lower symmetry was looked for, except any that an order of spins or orbitals brings, so the crystal may be unstable against one.", "The values with spin–orbit coupling rest on a further run, with no atom moved. All the others leave it out. In our tests on four compounds of Pb, formation energies lay 0.12 eV per atom below measured enthalpies on average without the coupling, and 0.03 below with it.", "The hull is built from a list of measured and predicted phases of these elements, in the same method. Most of those were relaxed by a learned potential and then loosely by DFT, which in a few left the potential's cell as it was.", "Without spin–orbit coupling, which lowers free atoms of Tl, Pb, Bi and Po, the cohesive energy is too high.", "The formation energy is relative to hcp Tl, fcc Pb and O₂ molecules.", "The gap in r²SCAN is typically 20 to 30% too narrow, by our tests."], "values": {"formation_energy_eV_per_atom": -0.886, "energy_above_hull_meV_per_atom": 29, "cohesive_energy_eV_per_atom": 3.51, "band_gap_eV": 1.53, "gap_is_direct": false, "least_direct_gap_eV": 1.66, "density_g_per_cm3": 9.7, "volume_Å3_per_atom": 16.63, "magnetic_order": "none", "formation_energy_with_spin_orbit_eV_per_atom": -0.817, "band_gap_with_spin_orbit_eV": 1.51, "least_direct_gap_with_spin_orbit_eV": 1.61, "dimensions_of_bonding": 3, "is_polar": false, "nearest_neighbours_Å": {"Tl–O": 2.3, "Pb–O": 2.37}, "neighbours": {"Tl": "6 O at 2.30 Å [TlO₆ octahedron, angles 82 to 98°]", "Pb": "4 O at 2.37 Å [PbO₄ tetrahedron]", "O": "3 Tl at 2.30 Å and 1 Pb at 2.37 Å"}, "shortest_distances_of_other_pairs_Å": {"Tl–Tl": 3.45}, "lowest_mixture_of_other_formulas": [{"formula": "Tl2O3", "space_group": "Ia-3", "share_of_atoms": 0.714, "formation_energy_eV_per_atom": -0.783, "structure_is_from": "the Materials Project"}, {"formula": "PbO", "space_group": "P4/nmm", "share_of_atoms": 0.286, "formation_energy_eV_per_atom": -1.248, "structure_is_from": "the Materials Project"}], "energy_above_that_mixture_meV_per_atom": 29}, "structure": {"origin_choice": 2, "cell": {"a": 9.766}, "sites": [["Tl", "16c", 0, 0, 0], ["Pb", "8b", 0.375, 0.375, 0.375], ["O", "32e", 0.2346, 0.2346, 0.2346]], "relaxed_in": "r²SCAN", "before_relaxation": {"source": "a calculated one, made by putting other elements into a structure from the Materials Project or the Crystallography Open Database and relaxing it with the learned potential PET-OMat", "space_group": "Fd-3m", "origin_choice": 2, "cell": {"a": 9.905}, "sites": [["Tl", "16c", 0, 0, 0], ["Pb", "8b", 0.375, 0.375, 0.375], ["O", "32e", 0.2348, 0.2348, 0.2348]]}}, "notes_on_the_results": {"notes": ["Through its 6 O, Tl shares edges with 6 Tl, and corners with 6 Pb. Through its 4 O, Pb shares corners with 12 Tl.", "Learned potentials relaxed some other structures of this formula and put them higher, and DFT didn't calculate them. The nearest are in space groups Cc and Ama2, and are estimated to lie about 115 and 115 meV per atom higher.", "The relaxed crystal is itself among the listed phases, one from OQMD.", "No moments survive from a start with parallel spins.", "The band gap is indirect, from a point near k = (1, 0.21, 0.09) to L. The least direct gap lies at a point near k = (0.67, 0.67, 0). Here k is in the reciprocal axes of the conventional cell."]}, "run_times": {"relaxation_and_ground_state": ["The learned potential PET-MAD, first guess at the structure, which DFT may not use (14 atoms): 13 s on 4 vCPUs (AMD EPYC).", "r²SCAN single point, 3 runs (14 atoms): from 5 s (3×3×3 k-mesh) to 14 s (6×6×6 k-mesh) on 4 vCPUs (Intel Xeon), summing to 26 s.", "r²SCAN relaxation (14 atoms, 4×4×4 k-mesh, 4 steps): 9 s on 4 vCPUs (Intel Xeon 6975P-C).", "r²SCAN single point with band energies, 4 runs (14 atoms, 4×4×4 k-mesh): from 8 s (bands at 15 k-points) to 10 s (bands at 20 k-points) on 4 vCPUs (Intel Xeon), summing to 36 s.", "r²SCAN+SOC single point with band energies (14 atoms, 3×3×3 k-mesh, bands at 11 k-points): 4 s on 16 vCPUs (AMD EPYC).", "Together these used 6.7 vCPU-minutes."]}}